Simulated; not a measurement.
{"formula": "Zr2Pt2GaBi", "space_group": "I-42d", "property": "band gap", "method": {"name": "HSE06, without phonons or spin–orbit coupling, but for the values that name the coupling", "program": "dft", "known_error": "In our tests on nine compounds of Pd, Pt or Ir without moments, none an oxide, fluoride or chloride, HSE06 missed the measured gap by 0.3 eV on average, either way."}, "notes": ["The change that spin–orbit coupling makes to the gap is from HSE06 made self-consistent with it."], "values": {"band_gap_eV": 1.25, "gap_type": "direct", "valence_top_at": "Γ", "conduction_bottom_at": "Γ", "least_direct_gap_eV": 1.25, "band_gap_with_spin_orbit_eV": 1.11, "least_direct_gap_with_spin_orbit_eV": 1.11}, "structure": {"cell": {"a": 6.359, "c": 12.672}, "sites": [["Zr", "8c", 0, 0, 0.2442], ["Pt", "8d", 0.2343, 0.25, 0.125], ["Ga", "4a", 0, 0, 0], ["Bi", "4b", 0, 0, 0.5]], "relaxed_in": "r²SCAN", "starting_structure": "a calculated one from the Open Quantum Materials Database"}, "ground_state": {"method": "r²SCAN", "program": "dft", "energy_above_hull_meV_per_atom": 0, "band_gap_eV": 1.08, "band_gap_with_spin_orbit_eV": 0.94, "magnetic_order": "none"}, "notes_on_the_results": {"notes": ["The coupling changes the ground state's gap, and its direct gaps on average, by so little that the bands are taken not to be inverted by it."]}, "run_times": {"this_property": ["HSE06 single point with band energies, 2 runs (12 atoms): 28 s (32 k-points, bands at 2 k-points) and 98 s (75 k-points, bands at 4 k-points) on 16 vCPUs (AMD EPYC).", "HSE06+SOC single point with band energies (12 atoms, 75 k-points, bands at 1 k-point): 6.3 min on 32 vCPUs (AMD EPYC).", "Together these used 3.9 vCPU-hours."]}}